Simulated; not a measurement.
{"material": "Zr₆FeAl₂ on SiGe(001)", "family": "metallic compounds on silicon and germanium", "design": {"semiconductor": "SiGe", "face": "(001)", "contact": "Zr6FeAl2"}, "name": "Zr₆FeAl₂ on SiGe(001)", "semiconductor": "SiGe", "semiconductor_face": "(001)", "contact": "Zr6FeAl2", "contact_structure": "relaxed from COD 8104156", "contact_space_group": "P-62m", "spin": "none, so any magnetic order is left out", "terminating_element": null, "segregated_element": null, "method": "Periodic cells of alternating semiconductor and contact, each with two interfaces and its own orientation of the contact, which takes the strain. The learned potential PET-MAD chose each cell's endings and arrangement. Our DFT code then relaxed all but the semiconductor's middle in r²SCAN (PAW, 480 eV). A barrier joins r²SCAN's Fermi level to the bulk's HSE06 band edges through the electrostatic potential in that middle, with spin–orbit coupling in the valence edge. It and the interface energy are means of the cell's two interfaces. The interface energy is against the bulk semiconductor and the strained contact, whose strain energy is the learned potential's, at the chemical potentials given, which are in the middle of any range that is left free, and against the pure element for any added atoms. That with no reservoir has each cell at the potentials that favour it least, of those that the two crystals allow. A relaxation has settled once its forces are under 0.12 eV/Å and the next step promises under 0.03 eV, or once they are under 0.35 eV/Å and two steps have gained under 0.03 eV.", "check_against_measurements": {"summary": "This method failed its comparison with measurements on such contacts. Against published barriers of 12 compound contacts on Si and Ge, half of them sputtered nitrides and most with one reading, it was 0.30 eV off (root mean square). The difference between two contacts was 0.36 eV off, which is worse than the 0.26 eV of predicting none, and had the right sign in only 7 of 18 pairs that differ by 0.2 eV or more. Three of the nitrides, including the worst miss, had an amorphous layer at the interface, which the calculation lacks, but it fails without them too. SiGe and interface energies are unchecked. So these values are this method's, and aren't known to be a real contact's.", "properties": {}}, "notes": ["every interface is clean and at 0 K; the search lets the outer 3 to 4 Å of each crystal mix, which for a reactive metal can take up most or all of the contact, as that may be only 11 Å thick", "the search is short and can miss the lowest arrangement, and the barriers have no image lowering or band bending", "the k-mesh is shifted to leave out the zone's centre, so states at a band's very edge aren't sampled; a negative barrier means that the Fermi level lies in the band, and its size is rough", "VASP supplied the band edges' small steps from the k-mesh to the true extrema, and the spin–orbit shift", "SiGe is an ordered crystal, which stands for the alloy with equal parts"], "caution": "Some of these results are doubtful; see the notes after them.", "electron_barrier_eV": 0.5, "hole_barrier_eV": 0.54, "hse06_band_gap_eV": 1.03, "interface_energy_J_per_m2": -0.77, "interface_energy_with_no_reservoir_J_per_m2": -0.45, "values_are": "means over the cells", "cells_without_a_result": 0, "barrier_standard_error_eV": 0.14, "barrier_standard_error_is": "from the 0.14 eV by which such a contact's cells usually scatter", "chemical_potentials_against_the_elements_eV": {"Si": 0.01, "Ge": 0.01, "Zr": -0.13, "Fe": -0.85, "Al": -0.42}, "cells": [{"contact_face": "(10-11)", "contact_strains_percent": [2.5, -1.4], "area_angstrom2": 61.5, "formula": "Al7Fe3Ge37Si34Zr28", "electron_barrier_eV": 0.5, "hole_barrier_eV": 0.54, "interface_energy_J_per_m2": -0.77, "depth_of_the_deepest_atom_whose_bonding_differs_from_the_bulks_angstrom": 4.1, "k_mesh": [4, 4, 1], "largest_force_eV_per_angstrom": 0.036, "relaxation_settled": true, "thickest_mixed_layer_angstrom": 2.6, "contact_atoms": 38, "contact_atoms_over_3.6_angstrom_from_the_semiconductors": 13, "structure_from_the_learned_potential": {"lattice_angstrom": [[-7.841, 0.0, 0.0], [-3.921, -7.841, 0.0], [-3.15, 1.265, 37.041]], "species": ["Zr", "Zr", "Zr", "Al", "Zr", "Ge", "Ge", "Zr", "Ge", "Zr", "Zr", "Zr", "Si", "Si", "Ge", "Si", "Si", "Ge", "Ge", "Ge", "Ge", "Si", "Si", "Si", "Si", "Ge", "Ge", "Ge", "Ge", "Si", "Si", "Si", "Si", "Ge", "Ge", "Ge", "Ge", "Si", "Si", "Si", "Si", "Ge", "Ge", "Ge", "Ge", "Si", "Si", "Si", "Si", "Ge", "Ge", "Ge", "Ge", "Si", "Si", "Si", "Si", "Ge", "Ge", "Ge", "Ge", "Si", "Si", "Si", "Si", "Ge", "Ge", "Ge", "Ge", "Si", "Si", "Si", "Si", "Ge", "Ge", "Ge", "Ge", "Zr", "Zr", "Zr", "Zr", "Si", "Ge", "Zr", "Al", "Si", "Fe", "Zr", "Al", "Zr", "Zr", "Zr", "Zr", "Zr", "Al", "Fe", "Zr", "Al", "Zr", "Zr", "Zr", "Zr", "Zr", "Al", "Fe", "Zr", "Al", "Zr", "Zr"], "cartesian_positions_angstrom": [[-7.112, -7.995, -16.558], [-3.665, -3.366, -16.341], [-9.96, -6.583, -16.193], [-4.943, -5.918, -15.966], [-8.137, -1.082, -14.857], [-5.293, -1.218, -14.965], [-9.095, -4.083, -15.215], [-6.163, -3.806, -14.191], [-5.846, -6.974, -13.83], [-3.38, -5.306, -13.556], [-8.34, -6.201, -13.455], [-3.251, -1.696, -13.292], [-8.899, -3.242, -13.036], [-7.046, 0.017, -12.132], [-4.711, -3.781, -11.753], [-4.709, -0.113, -11.547], [-7.218, -3.963, -11.575], [-3.888, -5.931, -10.595], [-7.866, -5.948, -10.374], [-7.747, -1.825, -10.479], [-3.981, -1.963, -10.268], [-5.826, -5.983, -9.109], [-9.855, -5.79, -9.05], [-1.894, -1.948, -9.085], [-5.938, -1.936, -8.899], [-5.882, -3.992, -7.658], [-1.962, -3.876, -7.636], [-1.938, -0.027, -7.639], [-9.816, -7.763, -7.612], [-3.92, -7.837, -6.228], [-7.837, -7.83, -6.252], [-7.836, -3.934, -6.251], [-3.929, -3.919, -6.248], [-3.921, -5.881, -4.852], [-7.841, -5.881, -4.852], [-7.841, -1.96, -4.852], [-3.921, -1.96, -4.852], [-5.881, -1.96, -3.465], [-1.96, -1.96, -3.465], [-5.881, -5.881, -3.465], [-9.802, -5.881, -3.465], [-9.802, -7.841, -2.079], [-5.881, -7.841, -2.079], [-5.881, -3.921, -2.079], [-1.96, -3.921, -2.079], [-3.921, -3.921, -0.693], [-7.841, -3.921, -0.693], [0.0, 0.0, -0.693], [-3.921, 0.0, -0.693], [-3.921, -1.96, 0.693], [-7.841, -1.96, 0.693], [-3.921, -5.881, 0.693], [-7.841, -5.881, 0.693], [-9.802, -5.881, 2.079], [-5.881, -5.881, 2.079], [-5.881, -1.96, 2.079], [-1.96, -1.96, 2.079], [-1.96, -3.921, 3.465], [-5.881, -3.921, 3.465], [-9.802, -7.841, 3.465], [-5.881, -7.841, 3.465], [-7.841, -7.841, 4.852], [-3.921, -7.841, 4.852], [-3.921, -3.921, 4.852], [-7.841, -3.921, 4.852], [-7.787, -5.911, 6.28], [-3.943, -5.884, 6.227], [-3.911, -1.95, 6.247], [-7.906, -1.947, 6.202], [-5.948, -1.801, 7.566], [-5.834, -6.126, 7.754], [-9.806, -5.916, 7.619], [-1.964, -1.843, 7.698], [-6.182, -3.913, 8.732], [-9.948, -7.767, 9.186], [-9.967, -3.976, 8.99], [-6.531, -7.247, 11.324], [-3.974, -2.014, 9.55], [-8.028, -1.909, 9.837], [-4.262, -5.674, 10.029], [-8.13, -5.089, 10.678], [-5.824, -3.466, 11.079], [-2.165, -2.264, 11.747], [-5.275, -0.526, 11.91], [-0.324, -0.06, 12.246], [-10.473, -5.779, 12.249], [-4.315, -2.753, 12.549], [-7.53, -2.784, 12.979], [-8.199, -5.926, 13.506], [-5.272, -5.236, 13.257], [-2.647, -0.504, 14.038], [-2.407, -3.784, 14.252], [-10.654, -7.153, 14.606], [-5.209, -2.2, 14.957], [-8.229, -1.697, 15.544], [-4.355, -4.522, 15.777], [-7.351, -4.508, 15.767], [-8.227, -7.361, 16.236], [-5.268, -6.796, 16.522], [-2.832, -1.94, 17.046], [-10.18, -5.228, 17.234], [-6.592, -0.607, 17.721], [-5.263, -3.657, 18.004], [-8.175, -3.061, 18.195], [-4.241, -5.94, 18.701], [-7.457, -6.036, 18.716], [-4.305, -0.984, 19.449], [-1.355, -0.435, 19.481], [-2.648, -3.501, 19.896]]}, "structure_relaxed_in_r2scan": {"lattice_angstrom": [[-7.841, 0.0, 0.0], [-3.921, -7.841, 0.0], [-3.186, 1.234, 37.014]], "species": ["Zr", "Zr", "Zr", "Al", "Zr", "Ge", "Ge", "Zr", "Ge", "Zr", "Zr", "Zr", "Si", "Si", "Ge", "Si", "Si", "Ge", "Ge", "Ge", "Ge", "Si", "Si", "Si", "Si", "Ge", "Ge", "Ge", "Ge", "Si", "Si", "Si", "Si", "Ge", "Ge", "Ge", "Ge", "Si", "Si", "Si", "Si", "Ge", "Ge", "Ge", "Ge", "Si", "Si", "Si", "Si", "Ge", "Ge", "Ge", "Ge", "Si", "Si", "Si", "Si", "Ge", "Ge", "Ge", "Ge", "Si", "Si", "Si", "Si", "Ge", "Ge", "Ge", "Ge", "Si", "Si", "Si", "Si", "Ge", "Ge", "Ge", "Ge", "Zr", "Zr", "Zr", "Zr", "Si", "Ge", "Zr", "Al", "Si", "Fe", "Zr", "Al", "Zr", "Zr", "Zr", "Zr", "Zr", "Al", "Fe", "Zr", "Al", "Zr", "Zr", "Zr", "Zr", "Zr", "Al", "Fe", "Zr", "Al", "Zr", "Zr"], "cartesian_positions_angstrom": [[-7.078, -7.952, -16.583], [-3.638, -3.328, -16.339], [-9.937, -6.606, -16.189], [-4.896, -5.872, -15.971], [-8.115, -1.034, -14.792], [-5.254, -1.235, -14.968], [-9.089, -4.057, -15.236], [-6.181, -3.838, -14.194], [-5.807, -6.913, -13.85], [-3.325, -5.263, -13.563], [-8.305, -6.161, -13.486], [-3.238, -1.712, -13.283], [-8.876, -3.22, -13.041], [-7.053, -0.032, -12.119], [-4.703, -3.792, -11.762], [-4.709, -0.109, -11.57], [-7.201, -4.016, -11.59], [-3.915, -5.976, -10.586], [-7.903, -5.966, -10.364], [-7.738, -1.877, -10.466], [-3.969, -1.955, -10.274], [-5.854, -5.988, -9.099], [-9.88, -5.812, -9.043], [-1.886, -1.952, -9.052], [-5.924, -1.937, -8.9], [-5.893, -3.994, -7.666], [-1.97, -3.894, -7.631], [-1.943, -0.021, -7.626], [-9.814, -7.777, -7.609], [-3.919, -7.838, -6.224], [-7.838, -7.831, -6.244], [-7.842, -3.936, -6.251], [-3.938, -3.92, -6.251], [-3.921, -5.881, -4.852], [-7.841, -5.881, -4.852], [-7.841, -1.96, -4.852], [-3.921, -1.96, -4.852], [-5.881, -1.96, -3.465], [-1.96, -1.96, -3.465], [-5.881, -5.881, -3.465], [-9.802, -5.881, -3.465], [-9.802, -7.841, -2.079], [-5.881, -7.841, -2.079], [-5.881, -3.921, -2.079], [-1.96, -3.921, -2.079], [-3.921, -3.921, -0.693], [-7.841, -3.921, -0.693], [0.0, 0.0, -0.693], [-3.921, 0.0, -0.693], [-3.921, -1.96, 0.693], [-7.841, -1.96, 0.693], [-3.921, -5.881, 0.693], [-7.841, -5.881, 0.693], [-9.802, -5.881, 2.079], [-5.881, -5.881, 2.079], [-5.881, -1.96, 2.079], [-1.96, -1.96, 2.079], [-1.96, -3.921, 3.465], [-5.881, -3.921, 3.465], [-9.802, -7.841, 3.465], [-5.881, -7.841, 3.465], [-7.841, -7.841, 4.852], [-3.921, -7.841, 4.852], [-3.921, -3.921, 4.852], [-7.841, -3.921, 4.852], [-7.776, -5.909, 6.295], [-3.948, -5.882, 6.228], [-3.92, -1.95, 6.246], [-7.904, -1.95, 6.201], [-5.956, -1.755, 7.575], [-5.82, -6.079, 7.769], [-9.808, -5.934, 7.616], [-1.971, -1.847, 7.677], [-6.15, -3.851, 8.759], [-9.908, -7.771, 9.202], [-9.948, -3.977, 8.982], [-6.546, -7.277, 11.294], [-3.888, -1.955, 9.617], [-8.023, -1.898, 9.827], [-4.283, -5.593, 10.049], [-8.066, -5.047, 10.672], [-5.831, -3.425, 11.092], [-2.115, -2.315, 11.756], [-5.311, -0.569, 11.932], [-0.349, -0.039, 12.237], [-10.495, -5.741, 12.258], [-4.277, -2.788, 12.535], [-7.553, -2.767, 12.968], [-8.219, -5.897, 13.505], [-5.293, -5.221, 13.27], [-2.64, -0.504, 14.047], [-2.464, -3.767, 14.34], [-10.667, -7.16, 14.602], [-5.22, -2.219, 14.958], [-8.232, -1.7, 15.544], [-4.4, -4.521, 15.805], [-7.332, -4.491, 15.788], [-8.238, -7.337, 16.201], [-5.263, -6.818, 16.533], [-2.852, -1.89, 17.02], [-10.168, -5.225, 17.248], [-6.572, -0.606, 17.707], [-5.257, -3.655, 18.026], [-8.188, -3.05, 18.184], [-4.203, -5.956, 18.715], [-7.444, -6.027, 18.688], [-4.298, -0.97, 19.456], [-1.343, -0.458, 19.442], [-2.652, -3.495, 19.876]]}}], "notes_on_the_results": {"notes": ["in its cell the two crystals have mixed, so the interface isn't abrupt: the barrier there is that of the mixed layer found, and not of the contact's own crystal and face, and the interface energy includes the heat of that reaction, as far as this thin cell and short search let it go", "the search could add or remove atoms at the chemical potentials given, as if from a reservoir, and the interface energy includes what that gained; had the two crystals been their only source, with pure elements left over, the same cells would give −0.45 J/m², or less if those elements reacted in turn"]}, "run_times": ["structure search with the learned potential PET-MAD (109 atoms): 625 s on 16 vCPUs (AMD EPYC).", "r²SCAN relaxation in our DFT code (109 atoms): 119 s on 16 vCPUs (AMD EPYC).", "r²SCAN single point in our DFT code (109 atoms): 813 s on 16 vCPUs (Intel Xeon)."]}